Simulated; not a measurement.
{"formula": "Pd4In3Ga4", "space_group": "Immm", "property": "orbital make-up of the electronic states", "method": {"name": "r²SCAN, with Löwdin's projections of the states", "program": "our DFT code", "known_error": "In our tests on 61 crystals, our DFT code and VASP agreed within 0.05 eV on a centre and 1 point on a share nine times in ten, but another choice of orbitals often changes a share by 10 to 60% of itself, and typically moves a centre by 0.1 eV, or by 0.3 for an early metal's d and 0.7 for a metal's p."}, "notes": ["Our DFT code projects the states on free atoms' orbitals, made orthogonal by Löwdin's method, and our own script averages over energy, so counts and shares are approximate.", "A shell's centre is the mean energy of the middle 80% of its filled states, over all its element's atoms, and its marks are the means around their 10% and 90% points. Its count includes its share of the bonds, so a formally empty shell has one too.", "Energies are from the Fermi level, and states are counted down to −12 eV, or −17 for In 5s, In 5p, Ga 4s and Ga 4p. A shell may have gaps between its marks, so its centre is a mean and needn't be a level. Weight in a distant band can pull a mark far out, and the centre too.", "Densities of states are of both spins, and are converged to about 5%, except beside narrow peaks and in dips. Those at the Fermi level are averaged over about 0.1 eV, so beside a steep edge they take in its tail.", "The rest of the states lies in shells that aren't named, such as most elements' outer s, or in no orbital, as between the atoms. Most metals' empty p shells aren't projected on, so their neighbours' counts and shares take in part of that weight.", "These states are calculated without spin–orbit coupling, which would split In 5p."], "structure": {"cell": {"a": 3.193, "b": 8.313, "c": 14.722}, "sites": [["Pd", "4g", 0, 0.2316, 0], ["Pd", "4i", 0, 0, 0.2483], ["In", "2c", 0.5, 0.5, 0], ["In", "4j", 0.5, 0, 0.0982], ["Ga", "8l", 0, 0.302, 0.1731]], "relaxed_in": "r²SCAN", "starting_structure": "a calculated one from the Alexandria database"}, "values": {"filled_shells": {"Pd 4d": {"electrons_per_atom": 9.3, "centre_eV": -3.64, "lower_mark_eV": -5.2, "upper_mark_eV": -2.2}, "In 5s": {"electrons_per_atom": 1.1, "centre_eV": -5.86, "lower_mark_eV": -9.0, "upper_mark_eV": -1.1}, "In 5p": {"electrons_per_atom": 1.9, "centre_eV": -3.97, "lower_mark_eV": -8.2, "upper_mark_eV": -0.8}, "Ga 4s": {"electrons_per_atom": 1.2, "centre_eV": -6.04, "lower_mark_eV": -9.3, "upper_mark_eV": -1.3}, "Ga 4p": {"electrons_per_atom": 1.9, "centre_eV": -3.67, "lower_mark_eV": -8.1, "upper_mark_eV": -0.6}}, "states_at_the_fermi_level_per_eV_per_atom": 0.35, "mean_states_per_eV_per_atom_in_ranges_from_the_fermi_level": {"−1.5 to 0 eV": 0.4, "−0.3 to 0 eV": 0.36, "0 to 0.3 eV": 0.35, "0 to 1.5 eV": 0.3}, "shares_at_the_fermi_level_percent": {"Ga 4p": 36, "Pd 4d": 20, "In 5p": 18, "In 5s": 10, "Ga 4s": 10, "the rest": 6}, "states_at_the_fermi_level_per_eV_per_atom_of_its_element": {"Pd 4d": 0.19, "In 5s": 0.13, "In 5p": 0.23, "Ga 4s": 0.095, "Ga 4p": 0.35}}, "ground_state": {"method": "r²SCAN", "program": "our DFT code", "energy_above_hull_meV_per_atom": 111, "magnetic_order": "none"}, "notes_on_the_results": {"notes": ["Within 1.5 eV of the Fermi level the density of states, per eV and atom and averaged over about 0.1 eV, is highest (0.52) at −1.15 eV. Within 1.5 eV of the Fermi level it is lowest (0.22) at +0.75 eV."]}, "run_times": {"this_property": ["Our DFT code, r²SCAN single point with density of states (11 atoms, 11×11×11 k-mesh, 21×21×21 k-mesh for the density of states): 2.5 min on 16 vCPUs (Intel Xeon)."]}}